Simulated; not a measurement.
{"formula": "Sr4Ti3MoO12", "space_group": "C2/m", "property": "Bader charges", "method": {"name": "r²SCAN+U (U = 1.4 eV on Ti and 2.7 eV on Mo), with Bader's analysis of the density", "program": "our DFT code", "known_error": "In our tests on over 100 crystals, our DFT code's and VASP's mean charges of an element differed by 0.01 e in the median, and by about 0.3 e at most, in perchlorates, where our DFT code's match a calculation with all the electrons."}, "notes": ["A Bader charge is not an oxidation state: in a salt it's usually smaller, and in an alloy it also counts how the atoms share the space.", "Our own script averages the atoms' charges, and gives any maximum of the density on a bond between two like atoms of a non-metal or metalloid to those atoms.", "The remaining notes are on the crystal's structure and ground state.", "The gap in r²SCAN+U may be too narrow, but a U on Mo or W can also open a gap in a crystal that is really a metal.", "r²SCAN+U can choose the wrong magnetic order, or give one to a crystal that really has none.", "With a U, an order of the d orbitals can distort a crystal far more than it really does."], "values": {"mean_charges_e": {"Sr": 1.63, "Ti": 2.37, "Mo": 2.38, "O": -1.34}, "mean_basin_volumes_Å3": {"Sr": 15.7, "Ti": 6.7, "Mo": 9.8, "O": 12.6}}, "structure": {"cell": {"a": 7.919, "b": 11.104, "c": 6.819, "beta": 125.48}, "sites": [["Sr", "2a", 0, 0, 0], ["Sr", "2b", 0, 0.5, 0], ["Sr", "4f", 0.25, 0.25, 0.5], ["Ti", "2c", 0, 0, 0.5], ["Ti", "4e", 0.25, 0.25, 0], ["Mo", "2d", 0, 0.5, 0.5], ["O", "4g", 0, 0.2405, 0], ["O", "4i", 0.2317, 0, 0.4801], ["O", "8j", 0.1159, 0.3739, 0.7519], ["O", "8j", 0.1356, 0.1261, 0.7519]], "relaxed_in": "r²SCAN+U (U = 1.4 eV on Ti and 2.7 eV on Mo)", "starting_structure": "a calculated one from the Alexandria database"}, "ground_state": {"method": "r²SCAN+U", "program": "our DFT code", "energy_above_hull_meV_per_atom": 7, "magnetic_order": "antiferromagnetic"}, "notes_on_the_results": {"notes": ["The remaining notes are on the crystal's structure and ground state.", "The crystal's relaxation began in space group Im-3m with 20 atoms in the primitive cell, and didn't keep that symmetry."]}, "run_times": {"this_property": ["Our DFT code, r²SCAN+U single point with Bader charges (40 atoms, 90 k-points, spin-polarised): 91 s on 16 vCPUs (AMD EPYC)."]}}